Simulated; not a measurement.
{"formula": "Ba2SrCaAu", "space_group": "P4/mmm", "property": "Mössbauer parameters", "of": {"nucleus": "197Au"}, "method": {"name": "r²SCAN", "program": "dft", "known_error": "Those of linear gold(I) were 11 to 38% too small, and those of square-planar gold(III) up to 1.9 mm/s off, most of all where the measured one is near zero."}, "notes": ["Spin–orbit coupling is left out, which can move the gradients at and beside Au. In our tests it moved some heavy elements' by next to nothing, and Bi's in Bi₂Se₃ by over half.", "The line was fitted to shifts from −1.47 to +2.45 mm/s, so one outside that range may be further off."], "values": {"sites": {"Au": {"isomer_shift_mm_per_s": null, "quadrupole_splitting_mm_per_s": -1.39, "Vzz_1e21_V_per_m2": -13.1, "asymmetry": 0, "Vzz_axis": "along c (towards a neighbouring Ca)"}}}, "structure": {"cell": {"a": 6.466, "c": 5.96}, "sites": [["Ba", "2e", 0, 0.5, 0.5], ["Sr", "1a", 0, 0, 0], ["Ca", "1c", 0.5, 0.5, 0], ["Au", "1d", 0.5, 0.5, 0.5]], "relaxed_in": "r²SCAN", "starting_structure": "a calculated one from the Alexandria database"}, "ground_state": {"method": "r²SCAN", "program": "dft", "energy_above_hull_meV_per_atom": null, "magnetic_order": null}, "notes_on_the_results": {"notes": ["The parameters are for atoms at rest. Velocities are for the γ ray of 77.3 keV. The splitting has the sign of eQVzz, for the ground level's tabulated quadrupole moment Q of +547 mb (Stone, IAEA, INDC(NDS)-0833, 2021).", "At Au the isomer shift comes out as +8.80 mm/s.", "By Löwdin's projections in the DFT code, Au's d orbitals hold 9.68 electrons, and dxy + dx²−y² − (dxz + dyz)/2 − dz² is 0.00, with z along the axis of Vzz. These counts move charge from anions to cations, so they compare only between sites with like neighbours, and to about 0.03 electron. A positive imbalance makes Vzz more positive, but uneven p orbitals, which aren't counted, often outweigh it.", "The isomer shift is against a source in Pt, from the density at the nucleus by a straight line that is fitted to the measured shifts of 12 sites. It misses those by nearly a fifth of their range, so the shift isn't given as a value.", "The remaining notes are on the crystal's structure and ground state.", "We don't give the energy above the hull, which is in doubt."]}, "run_times": {"this_property": ["r²SCAN single point with electric field gradients (5 atoms, 1,600 k-points): 37 s on 4 vCPUs (Intel Xeon).", "r²SCAN single point with electric field gradients on a coarser k-mesh as a check (5 atoms, 768 k-points): 37 s on 4 vCPUs (Intel Xeon).", "r²SCAN single point (5 atoms, 360 k-points): 19 s on 4 vCPUs (AMD EPYC).", "Together these used 6.2 vCPU-minutes."]}}